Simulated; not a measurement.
{"step": "IrCl(CO)3* → Ir(CO)3* + Cl*", "covered_by": "CO*, 6 in the cell, or 5.8 a nm²", "face": "Ir(111)", "about": "Part of a network of reactions for the thermal atomic layer deposition of Ir on itself. The slab was cut from the crystal at rev-vdW-DF2's lattice (a = 3.859 Å), and is 11.1 Å thick, with its lowest 67% of atoms held. In rev-vdW-DF2's tests of this slab with Cl, CO and an adatom, a finer k-mesh than the energies' moved an energy of adsorption by up to 0.02 eV (1.0%), a wider cell (where the site was the same) by 0.05 eV (2.3%), and more held layers by 0.06 eV (2.9%), where the percentages are of those energies' mean size.", "method": "Plane-wave PAW DFT in our DFT code. rev-vdW-DF2 made the structures and vibrations, from starts that learned potentials proposed, and r²SCAN+rVV10, optB88-vdW and RPBE are single points on those structures. optB88-vdW is close kin to rev-vdW-DF2, so their agreement shows little. RPBE has no dispersion, so it binds large fragments too weakly, to the slab and to each other. A star marks what is adsorbed. Energies are electronic, with no zero-point energy unless they say so. PET-MAD ran with D3 dispersion. The slab is Ir96, with its lowest 64 atoms held, in a cell of 1.03 nm² by 30 Å, with a dipole correction. Its k-mesh is 2×2 shifted for structures and 3×3 shifted for energies, which are extrapolated from a Gaussian smearing of 0.2 eV. Each energy had a search for lower electronic states. rev-vdW-DF2's also tested for a magnet, and the other methods have spin only where it found one. In a bond or a structure the slab's atoms are marked (s) and the layer's (l), and z is from the slab's highest atom under the layer alone. Atoms count as bonded within 1.22 times the sum of their covalent radii plus 0.1 Å, and hollows of different stacking aren't told apart. Wavenumbers are with the slab held still, so by the reduced mass the stretch of a bond to one of its atoms is too low, by up to about half where that atom is much the lighter. The layer is held still too, so the stretch of a heavy atom's bond to one of its light atoms can be several times too low. The layer's copies are spectators, and whatever the equation names is added to them. Every structure has that same count, which stay whole on the slab but are arranged anew, and its energy is taken against the layer alone, as its own search arranged it, which needn't be the lowest way. What is added can squeeze the spectators into the rest of a small cell, which can cost more than on a wide face at this coverage. Only a metal atom that is added, bare or in a complex, may bond to spectators, and not if one of its ligands is their like. Any other bond to one counts as another species, and so as another step. Whether such a layer would form, or last at a process's temperature, isn't tested here. Each reactant and product is at its lowest found, in a cell of its own with the whole layer. But IrCl(CO)3* was sought by landing the free molecule, so a lower form may lie behind a barrier. A path may pass through such a form, and the values still count from the given one.", "the_layer_alone_in_rev-vdW-DF2": {"copies_by_their_bonds": {"C to 1 Ir": 6}}, "search": "The learned potential PET-MAD began 18 scans and 40 guesses with the bonds half made, tried tops in 64 further arrangements of the spectators, and refined the lowest. DFT tried 3 of its lowest paths, and a lower one may exist. Moves between sites, of the spectators too, are taken to be faster than the step.", "known_errors": ["Against 15 barriers of small molecules on Ru, Rh, Ir and NiAl, derived from measurements (three are those of functionals that match molecular beams, one of them RPBE), the mean absolute error was 0.41 eV (46% of the mean size) in rev-vdW-DF2, 0.50 (55%) in r²SCAN+rVV10, 0.35 (39%) in optB88-vdW and 0.16 (18%) in RPBE. On average rev-vdW-DF2 put the 7 from the gas 0.56 eV (77%) too low, the 5 splittings on the surface 0.29 eV (31%) too low and the 3 recombinations 0.28 eV (22%) too high. In rev-vdW-DF2, 29 differences between them of over 0.2 eV (0.87 on average) were 58% off, and 86% had the right sign. So rev-vdW-DF2 missed our pass mark (0.2 eV and 25%, with differences under 50% off and 85% right in sign). RPBE met it. Trends between faces are barely tested. No measured case had a halogen, a precursor or a large ligand, or was on Mo or a silicide.", "In all 26 whole reactions that were checked against tabulated enthalpies (of metal halides, carbonyls and RuO₄), all four methods put the way from the gaseous precursor to the film too far uphill, by a mean 1.6 to 1.9 eV a molecule (47% to 57% of the mean size). Their spread doesn't show this error, and how it's shared among the steps is unknown.", "That check is of clean faces. Among spectators only two values were checked, water's binding among O on Ru and CO's barrier to burning among O on Rh (with 0.44 of a layer, against the measured 0.5), and the mean absolute error was 0.18 eV (20% of the mean size) in rev-vdW-DF2, 0.33 (37%) in r²SCAN+rVV10, 0.18 (21%) in optB88-vdW and 0.27 (30%) in RPBE. These are too few for a pass.", "A lower arrangement may exist. A fragment that is no step's reactant has seldom had such a start.", "Of 161 random states and tops on covered faces, a search twice as long from another seed found one lower by over 0.1 eV for 29 (18%), by 1.12 eV at most, and only a higher one for 25. It found one for 1 of the 2 that had none.", "In 14 random cases with no spin in the narrower cells, VASP's r²SCAN+rVV10 gave the saddles' heights over their two ends within 0.008 eV of this program's on average (1.0% of their mean size), and 0.04 eV at worst."], "outcome": "The top is a saddle that was converged on DFT's forces, with a negative curvature along its mode. DFT relaxations from its two sides gave the structures before and after it. Those could stop at 0.05 eV/Å, so either may be a shelf and no true minimum.", "top_above_the_reactants_eV": {"covered": {"rev-vdW-DF2": 0.23, "r²SCAN+rVV10": 0.25, "optB88-vdW": 0.17, "RPBE": 0.13, "range": "0.12 eV, 62% of their mean size (0.08 eV without RPBE)"}, "clean": {"rev-vdW-DF2": 0.13, "r²SCAN+rVV10": 0.19, "optB88-vdW": 0.15, "RPBE": 0.11}}, "top_above_the_free_molecule_eV": {"covered": {"rev-vdW-DF2": -2.24, "r²SCAN+rVV10": -2.84, "optB88-vdW": -2.22, "RPBE": 0.21, "range": "3.05 eV, 162% of their mean size (0.62 eV without RPBE)", "signs": "differ, but only by RPBE's"}, "clean": {"rev-vdW-DF2": -3.2, "r²SCAN+rVV10": -3.76, "optB88-vdW": -3.09, "RPBE": -1.44}}, "rise_of_the_top_from_the_clean_face_eV": {"rev-vdW-DF2": 0.95, "r²SCAN+rVV10": 0.92, "optB88-vdW": 0.86, "RPBE": 1.66, "range": "0.80 eV, 73% of their mean size (0.09 eV without RPBE)", "signs": "agree"}, "entrance": "PET-MAD pressed the molecule through the layer onto the slab and lifted it off in several ways, and DFT relaxed only the highest point of the lowest one or two, with the height of its centre held and springs that keep its bonds from stretching far, which can raise it. A point whose layer then moved by over 0.8 Å is passed over, so the easiest way in may be lower. It lay 5.3 Å from the slab, and at -0.11 eV against the free molecule in rev-vdW-DF2. So no clear barrier over the gas was seen, but the potential may hide one further in.", "rates": {"about": "By transition-state theory, at kT/h over the highest in free energy of the top and the two sides, with no tunnelling, diffusion or count of equivalent paths. Where two fragments meet, a constant is per site, and is to be multiplied by both coverages. The adsorbate's atoms vibrate harmonically on a rigid slab, with imaginary modes and those under 50 cm⁻¹ raised to that, which understates the entropy of what is loosely bound. They leave out the layer's own vibrations and the entropy of its arrangements. The products apart have no energy here, so no rise to them is counted.", "°C": [200, 300, 400], "forward": {"rev-vdW-DF2_zero_point_change_to_the_top_eV": 0.01, "rev-vdW-DF2_prefactor_over_the_top_at_300_°C_per_s": "4.9e+12", "log10_rate_constant_per_s": {"rev-vdW-DF2": [10.2, 10.6, 10.9], "r²SCAN+rVV10": [9.9, 10.4, 10.8], "optB88-vdW": [10.8, 11.2, 11.4], "RPBE": [11.3, 11.5, 11.7], "range": [1.4, 1.1, 0.9], "range_without_RPBE": [0.9, 0.8, 0.6]}}, "from_the_gas": {"about": "Of an ideal gas that is trapped at every collision, and then either leaves or takes this step, on 15 sites a nm². It assumes a free way to where the path begins, which may be a ready hole in the layer, so the real chance may be orders of magnitude lower.", "collisions_per_site_and_s_at_10_Pa": [4600.0, 4200.0, 3800.0], "log10_chance_per_collision_if_the_way_in_is_free": {"rev-vdW-DF2": [0.0, 0.0, 0.0], "r²SCAN+rVV10": [0.0, 0.0, 0.0], "optB88-vdW": [0.0, 0.0, 0.0], "RPBE": [-9.0, -8.5, -8.1], "range": [9.0, 8.5, 8.1], "range_without_RPBE": [0.0, 0.0, 0.0]}}}, "in_rev-vdW-DF2": {"apart": {"IrCl(CO)3*": "Ir to 3 Ir; C to 1 Ir (×2); Cl to 1 Ir", "Cl*": "Cl to 2 Ir"}, "along_the_path": {"before": {"eV_against_the_top_on_the_structures_mesh": -0.01, "parting_Ir1–Cl8_Å": 2.73, "bonded": "Ir to 3 Ir; C to 1 Ir; Cl to 1 Ir"}, "top": {"eV_against_the_top_on_the_structures_mesh": 0.0, "parting_Ir1–Cl8_Å": 3.02, "bonded": "Ir to 3 Ir; C to 1 Ir; Cl to 1 Ir"}, "after": {"eV_against_the_top_on_the_structures_mesh": -0.16, "parting_Ir1–Cl8_Å": 3.94, "bonded": "Ir to 3 Ir; C to 1 Ir; Cl to 2 Ir"}}, "at_the_top": {"bonds_to_the_slab_Å": {"Ir1–Ir(s)": [2.65, 2.69, 2.94], "C6–Ir(s)": [2.0], "Cl8–Ir(s)": [2.38]}, "own_bonds_Å": {"Ir1–C2": 1.91, "C2–O3": 1.15, "Ir1–C4": 1.89, "C4–O5": 1.15, "Ir1–C6": 2.04, "C6–O7": 1.18}, "bader_charge_e": -0.26, "bader_charges_e": {"Ir1": 0.52, "C2": 1.0, "O3": -1.06, "C4": 1.0, "O5": -1.07, "C6": 0.83, "O7": -1.08, "Cl8": -0.38}, "work_function_eV": {"the_layer_alone": 6.11, "with_it": 6.12}, "wavenumbers_cm-1": "30i 52 61 68 74 89 94 103 132 153 251 264 393 402 414 446 450 477 492 514 571 1781 2010 2051", "to_the_nearest_spectators_Å": ["O7–C(l) 2.75", "C6–C(l) 2.90", "O3–O(l) 2.93"], "structure_Å": "Ir1 0.00 0.00 2.05; C2 1.15 0.13 3.57; O3 1.75 0.25 4.54; C4 -1.58 0.03 3.09; O5 -2.57 0.02 3.69; C6 0.07 -2.03 1.93; O7 0.14 -2.82 2.82; Cl8 0.65 2.95 2.11; Ir(s) -1.32 0.33 -0.22; Ir(s) 0.04 -2.04 -0.07; Ir(s) 1.41 0.34 -0.21; Ir(s) 0.09 2.71 -0.20; C(l) -1.86 -4.38 1.76; C(l) 2.94 -2.41 1.79; O(l) 4.20 0.29 2.95"}}, "doubts": ["Some of these results are doubtful; see the notes after them."], "notes_on_the_results": {"doubts": ["On PET-MAD 22 of 64 starts of IrCl(CO)3* on the clean face broke up, so it may split as it lands. Its state is only the lowest that stayed whole."]}, "run_times": ["a search for a fragment's layers with the learned potential PET-MAD (136 atoms): 3,047 s on 16 vCPUs (AMD EPYC).", "anneals by molecular dynamics, and relaxations with a learned potential, and not DFT (108 atoms): 97 s on one shared H100.", "relaxations with a learned potential, and not DFT (108 atoms): 1 s on one shared H100.", "rev-vdW-DF2 relaxation of a slab in our DFT code, 5 runs (108 atoms): 97 to 222 s each on 16 vCPUs (AMD EPYC, Intel Xeon).", "rev-vdW-DF2 single point on a slab in our DFT code, with a search for lower electronic states, 4 runs (108 to 116 atoms): 56 to 1,150 s each on 16 vCPUs (AMD EPYC, Intel Xeon).", "a search for a fragment's poses with the learned potential PET-MAD (104 atoms): 757 s on 16 vCPUs (AMD EPYC).", "a search for a step's saddles with the learned potential PET-MAD, 2 runs (104 to 116 atoms): 910 to 1,317 s each on 16 vCPUs (AMD EPYC).", "a search for a fragment's poses among spectators with the learned potential PET-MAD (116 atoms): 1,641 s on 16 vCPUs (Intel Xeon).", "rev-vdW-DF2 search for a saddle and its ends in our DFT code, with the learned potential PET-MAD choosing the steps (116 atoms): 2,517 s on 16 vCPUs (Intel Xeon).", "r²SCAN+rVV10 single point on a slab in our DFT code, with a search for lower electronic states, 2 runs (108 to 116 atoms): 265 to 286 s each on 16 vCPUs (AMD EPYC).", "optB88-vdW single point on a slab in our DFT code, with a search for lower electronic states, 2 runs (108 to 116 atoms): 101 to 131 s each on 16 vCPUs (AMD EPYC, Intel Xeon).", "RPBE single point on a slab in our DFT code, with a search for lower electronic states, 2 runs (108 to 116 atoms): 64 to 135 s each on 16 vCPUs (AMD EPYC, Intel Xeon).", "rev-vdW-DF2 force constants of an adsorbate by finite differences in our DFT code, 2 runs (116 atoms): 922 to 2,439 s each on 16 vCPUs (Intel Xeon)."]}